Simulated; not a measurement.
{"formula": "Ti2CrCu", "space_group": "P4/mmm", "property": "magnetic ordering temperature, exchange couplings and magnons", "method": {"name": "r²SCAN linear response, with a classical Monte Carlo", "program": "The DFT code and UppASD 6.0.2"}, "notes": ["The spins are turned slightly, with all the electrons free to relax, and the energy is mapped on E = −Σ J e·e over pairs of unit vectors, so a positive J favours parallel spins.", "The Curie–Weiss temperature is much rougher than an ordering temperature, and can have the wrong sign where couplings compete.", "A coupling's neighbours are the number of such pairs that an atom of its first site has, on average.", "The remaining notes are on the crystal's structure and ground state.", "r²SCAN puts the magnetic metals Cr, Fe and Co too low in energy beside many of their compounds, so one that has been made can seem unstable, most of all where that element is among its competing phases.", "r²SCAN can give a metal moments that are too large, or that the real one lacks, and can choose the wrong order."], "caution": "Some of these results are doubtful; see the notes after them.", "structure": {"cell": {"a": 3.037, "c": 6.281}, "sites": [["Ti", "2g", 0, 0, 0.247], ["Cr", "1c", 0.5, 0.5, 0], ["Cu", "1d", 0.5, 0.5, 0.5]], "relaxed_in": "r²SCAN", "starting_structure": "a calculated one from the Alexandria database"}, "values": {"curie_temperature_K": 730, "mean_field_temperature_K": 1060, "curie_weiss_temperature_K": 1060, "model_keeps_the_order": true, "magnon_bandwidth_meV": 439, "mean_spins_by_hirshfeld_partitioning_μB": {"Cr": 2.02}, "chief_couplings": [{"pair": "Cr–Cr", "distance_Å": 3.04, "neighbours": 4, "J_meV": 53.3}, {"pair": "Cr–Cr", "distance_Å": 4.3, "neighbours": 4, "J_meV": 7.6}, {"pair": "Cr–Cr", "distance_Å": 6.07, "neighbours": 4, "J_meV": 4.0}, {"pair": "Cr–Cr", "distance_Å": 6.28, "neighbours": 2, "J_meV": 9.4}, {"pair": "Cr–Cr", "distance_Å": 6.79, "neighbours": 8, "J_meV": -1.1}]}, "ground_state": {"method": "r²SCAN", "program": "dft", "energy_above_hull_meV_per_atom": 73, "magnetic_order": "ferromagnetic"}, "notes_on_the_results": {"notes": ["In this calculation it is a metal. The moment on Ti (0.52 μB) counts as induced, and not as a spin. Induced moments are by Hirshfeld's partitioning. The spins of Cr are given the atoms' own moments, by Hirshfeld's partitioning, since the DFT code's figure for the moment that turns with each is much smaller, or of the other sign. The magnons depend on that choice, and are rough.", "All of one atom's couplings add up to: Cr +273 meV. The model fades them out between 12 and 24 Å, and each sum is of the faded ones, though the chief couplings are given whole.", "In the model this order is stable against every small turn, so no spiral, canting or other order lies lower.", "The magnons are from linear spin-wave theory without anisotropy, and the stiffness D of ħω = Dq² is 1480 meV Å², the geometric mean of three principal values that run from 1300 to 1600. That is an exchange stiffness A of 9.2 pJ/m. The stiffness is for the crystal's own net moment, which is 0.45 times the sum of the model's spins. With the two so far apart, neither stiffness is given as a value. The higher magnons would be broadened by the electrons' spin flips.", "The response is on a k-mesh of 1,600 points, with a smearing of 0.1 eV.", "A metal's distant couplings converge slowly. In our test on 142 metals of up to 16 atoms, by the force theorem, a k-mesh 1.5 times as fine, with the couplings faded out by 36 Å, changed the mean-field temperature by a median 1%. It changed those stiffnesses and magnon speeds that we would give as values by a median 3%, and one in ten by over 14%, and it reversed the order's stability against small turns in 9 of the metals."]}, "run_times": {"this_property": ["r²SCAN single point (4 atoms, 294 k-points, spin-polarised, light settings): 7 s on 4 vCPUs (Intel Xeon).", "r²SCAN single point with exchange couplings (4 atoms, 1,600 k-points, spin-polarised): 2.8 min on 4 vCPUs (Intel Xeon).", "UppASD, classical Heisenberg Monte Carlo temperature scan with the model's ground state and spin waves (1 spin and 495 couplings per cell, supercells of some thousands of spins): 11 min on 2 vCPUs (AMD EPYC).", "Together these used 33 vCPU-minutes."]}}